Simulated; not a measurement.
{"film": "amorphous In–Ga–Zn oxide (In:Ga:Zn = 2:3:1)", "defect": "a proton", "series": "Protons in whole cells of amorphous In–Ga–Zn oxides, from film to film", "method": "Plane-wave PAW DFT in our DFT code, at the one k-point (¼, ¼, ¼) and at the film's own fixed lattice. r²SCAN found the structures, with the middle of a smooth cutoff at 330 eV in the searches and then at 540 eV. HSE06, DD-PBE0 and HISS are single points at those structures, at 510 eV. DD-PBE0 has 1/ε∞ = 0.282 of exact exchange, by the film's calculated ε∞, and HISS is a double range-separated hybrid. An even number of electrons was relaxed without spin, and then tested for a lower magnetic state in r²SCAN, but not in the hybrids. \"HSE06, relaxed\" has each structure converged again in HSE06. The search alone was at the k-point (½, ½, ½). A site is named by the metals about its O in the perfect film. The proton was relaxed from three starts on every O, and from more on the lower ones, with no anneal of the film. The hydride was relaxed in holes throughout the cell, and again about the lowest. A minimum or a hop wasn't kept if its atoms that move over 0.5 Å are 20 or more, and form a chain across the cell, and so join their own images. A glass can relax for good when it's disturbed. So at low or limiting minima the defect was undone and the film relaxed, and any gain of over 0.05 eV was added back there, and at each minimum that is nearer to that film than to the first. That test can miss a gain, so a low site may still owe some of its depth to one. It can also find a gain that a form hadn't taken, which puts that form too high. At −1, H was also searched throughout the cell as a hydroxyl beside two electrons that metals trap, mostly by drawing two metals together as the O between them made way. That search was at (¼, ¼, ¼), and passed over any form whose undoing left the glass itself lower. Each such form has its own correction for images. It had no hops, so how fast it arises is unknown. Hops between those minima were then tried in rounds, the likeliest to carry the flow first, by nudged elastic bands or from guessed saddles, and each saddle was converged and relaxed down both sides. It gets the lesser of their gains, and lies no lower than either. A converged elastic band also joins its own ends, at its top, and a low one that failed to was run longer, with twice the images. A band can step over a narrow saddle or a gain, or pass through a minimum or a hop that spans the cell, and so may join its ends too low. The search paired only minima whose O lie within 3.5 Å in the perfect film, and tried at most two hops between two O. But the film can shift two O together, so a last stage also allowed pairs whose O lie further apart, and any hop that was guessed to be low. It tried those that were likely to lower the way across, in up to six rounds. The long-range barrier is the top of the lowest way that was found from a site to its own periodic image, over the cell's lowest site, without the zero-point energy. The diffusivity D is that of one defect in equilibrium on the whole periodic network, as the mean of three axes. The search aims at the lowest way in any direction, so D is often that of one channel, which repeats from cell to cell. Rates are from harmonic transition-state theory with quantum modes and no thermal expansion, times Skodje and Truhlar's tunnelling factor for a parabolic barrier. A prefactor is one saddle's rate divided by exp(−barrier/kT), so it includes the zero-point energy, which the barrier leaves out. Every method's rate has r²SCAN's prefactor, in which any other mode within 15 cm⁻¹ of zero counts as 15. The modes are the whole cell's, at the search's settings. A site's share of the time includes its vibrations' free energy, and a rate from the lowest site counts only for that site's share. Only the sites and saddles that matter most were converged at 540 eV, and have their own hybrids and modes. The rest keep the search's energies, moved as those moved on average, though a hybrid can reorder them by a few tenths of an eV. A linear fit of ours, of the hybrids' energies to interatomic distances, then picked any further minima of charge +1 that a hybrid might put under the lowest, and up to three of those were converged too. One was passed over if it lay in another relaxed film, or if its own or a neighbour's undoing showed a gain in r²SCAN, or by that fit one of over half its depth in a hybrid. No value is the fit's. It also picked saddles to converge, where their assumed heights made a hybrid's way across seem too low or too high. A step's free energy is never taken as lower than that of either end. Where unconverged minima more than halved D in that way, the weightiest were converged too. A missed hop would make D too low, and a missed deeper site too high. A real film also has rarer and deeper sites than one cell, and other defects that trap, so fewer defects should move more slowly there. A formation energy has the Fermi level at the same method's conduction edge, with the atoms at rest, counts O from ½O₂ and H from ½H₂, and has Kumagai and Oba's correction for a charge's images, as the mean over the cell's converged structures at that charge. The level is the Fermi level at which the lowest forms that were found at the two charges tie, wherever they lie in the cell. It's counted from that edge, so one in the gap is negative. D at the edge is for the Fermi level at the conduction edge, if the proton freely becomes the cell's lowest hydride or, where that was searched, its lowest hydroxyl beside two trapped electrons, which are assumed not to move. It counts H's own three modes in each. A hydride can in fact hop, which may raise it by several decades where the (+1/−1) level is in the gap, while a lower form at −1 would lower it. In, Ga and Zn count as bonded to O within 2.65, 2.35 and 2.5 Å, and to H within 2.45, 2.2 and 2.25. A bond to O is broken or made if it passes that by 0.15 Å on both sides.", "film's_making": "The film is modelled by 8 cubic, periodic and stoichiometric cells of 174 atoms, with no surface and no hydrogen of their own. A learned potential cooled each from a melt, at 10 K/ps from 1,900 to 700 K, at no pressure. r²SCAN relaxed the cells to zero pressure, though a cube keeps a shear stress of about 1 GPa, and aged them: it put a vacancy (neutral, and +2) or a proton at each O, or a hydride beside each metal atom, relaxed, undid that and relaxed again, and kept any form that was over 0.04 eV lower with no O–O or metal–metal bond. A wider search can still find lower ones. A sputtered or ALD film isn't made so, and its structure may differ.", "known_errors": "In six cells of different compositions, r²SCAN's search went on with more starts at every O and about 70% more hops, but within its limits on which minima it pairs. That moved the barrier by at most 0.04 eV (3%), and D at 300 °C by at most 0.4 of a decade. An anneal by a learned potential, of 32 ps at up to 900 K, then led to a deeper site in two, by 0.12 and 0.18 eV (9 and 15% of the barrier, and about a decade in D), or in all six, by up to 0.5, if changes that span the cell count. In 14 cells the lowest site and the two weightiest saddles were converged again in a cell eight times as large, in r²SCAN at the lower cutoff and with no new search. The heights of 27 saddles moved by 0.12 eV (root mean square; 9% of the mean barrier), and by up to 0.3, while 1 didn't converge. None of those cells was of lowered density. Some of a site's depth in a hybrid may be a gain of the film's that r²SCAN lacks. The remaining tests were of single hops in such films. At the full cutoff and with opposite finite differences, 12 hops' r²SCAN prefactors moved by 0.08 of a decade (root mean square; 20%), but the harmonic approximation itself wasn't tested. At the same structures, 31 r²SCAN barriers differed in VASP by 0.05 eV (root mean square; 6%). Against the RPA at the same structures, 36 barriers of defects with H were on average 12% lower in r²SCAN, and 7 to 8% in HSE06 and DD-PBE0, while HISS's scattered by 12%. For 24 of bare vacancies, the root mean square difference was 5% in HSE06 and DD-PBE0, 10% in r²SCAN and 14% in HISS.", "lab_check": "For H⁺ in crystalline In₂O₃, HSE06's diffusivity at 450 °C was 6 times the measured one, within our bar of 30 times, but its activation energy was 44% (0.21 eV) too high, which misses our bar of 25%. In amorphous InGaZnO₄, HSE06's diffusivity (a geometric mean of eight cells) was off from four measured ones by a factor of 12 (from the logarithms' root mean square), within the bar of 30, being about 12 times too low at 100 °C and 19 times too high at 400. Its activation energy was 54% (0.44 eV) over the slope through those four, which misses the bar of 25%, and the other methods' were 46 to 68% over. The search was widened after the first comparison, in which HSE06 had a factor of 14 and 61%. The four are from one study, by way of a later paper's figure, of films rich in H whose ratio we took to be 1:1:1, and don't lie on one line: deuterium's slope up to 200 °C is 0.89 eV, and H's from 300 °C is 1.29. In crystalline ZnO, where we set no bar as measured slopes disagree, HSE06's diffusivity at 300 °C was about 85 times two measured ones, which traps may lower. Models of films' anneals and transistors' drift that were built on like calculations have missed their tests against measurements.", "cell": {"name": "cell 8", "atoms": "In24 Ga36 Zn12 O102", "side_Å": 12.92, "film's_density_g/cm³": 5.81, "defects_per_cm³": "5e+20"}, "search": "456 relaxations and 376 tried hops (16 of them in the last stage) gave 329 minima and 283 saddles that were kept. Of those, 7 sites and 19 tops were converged at 540 eV and kept, which in r²SCAN at 300 °C have 88% of the defect's time and 54% of the resistance. The main ones are given.", "lowest_sites": [{"site": "O 122 (In3)", "hydrogen": [{"nearest_O_Å": 0.985, "next_O_Å": 1.76, "between_those_O_Å": 2.73, "nearest_O's_metals": "In at 2.19 Å (7 O), In at 2.20 Å (6 O)", "Bader_charge_e": 0.61}], "film's_change": {"furthest_move": "In by 0.52 Å", "move_over_0.5_Å": "1 In"}, "over_the_lowest_eV": {"r²SCAN": 0.0, "HSE06": 0.0, "DD-PBE0": 0.0, "HISS": 0.0, "HSE06, relaxed": 0.0}, "share_of_the_defect's_time_in_r²SCAN": {"100 °C": "38%", "400 °C": "21%"}}, {"site": "O 159 (InZn2)", "hydrogen": [{"nearest_O_Å": 0.978, "next_O_Å": 1.93, "between_those_O_Å": 2.76, "nearest_O's_metals": "Zn at 2.03 Å (4 O), Zn at 2.06 Å (4 O), In at 2.29 Å (5 O)", "Bader_charge_e": 0.6}], "film's_change": {"furthest_move": "O by 0.24 Å"}, "over_the_lowest_eV": {"r²SCAN": 0.01, "HSE06": 0.05, "DD-PBE0": 0.06, "HISS": 0.13, "HSE06, relaxed": 0.1}, "share_of_the_defect's_time_in_r²SCAN": {"100 °C": "18%", "400 °C": "10%"}}, {"site": "O 154 (In2Zn)", "hydrogen": [{"nearest_O_Å": 0.97, "next_O_Å": 2.41, "between_those_O_Å": 3.14, "nearest_O's_metals": "Zn at 2.17 Å (4 O), In at 2.28 Å (6 O), In at 2.30 Å (6 O)", "Bader_charge_e": 0.58}], "film's_change": {"furthest_move": "O by 0.39 Å"}, "over_the_lowest_eV": {"r²SCAN": 0.09, "HSE06": 0.22, "DD-PBE0": 0.24, "HISS": 0.36, "HSE06, relaxed": 0.25}, "share_of_the_defect's_time_in_r²SCAN": {"100 °C": "18%", "400 °C": "26%"}}], "lowest_way_across_in_r²SCAN": {"steps": 25, "sites": "O 117 (In2Ga2), O 162 (In2GaZn), O 79 (In2Ga), O 171 (In2Ga), O 112 (In2Ga2), O 123 (InGa2), O 159 (InZn2), O 120 (InGa2Zn), O 113 (InGa2), O 116 (InGa2Zn), O 117 (In2Ga2)"}, "limiting_steps": [{"step": "the proton moves to another O", "top": "a saddle", "sites": ["Ga2Zn", "InGaZn"], "H_moves_Å": 1.53, "film's_change": {"furthest_move": "Ga by 0.83 Å", "move_over_0.5_Å": "1 Ga and 1 Zn", "bonds_broken": "1 Ga–O and 1 Zn–O", "bonds_made": "2 Ga–O and 1 Zn–O"}, "hydrogen": [{"nearest_O_Å": 1.205, "next_O_Å": 1.31, "between_those_O_Å": 2.51, "nearest_O's_metals": "Ga at 1.99 Å (4 O), Zn at 2.00 Å (4 O), In at 2.18 Å (5 O)", "Bader_charge_e": 0.63}], "atoms_within_3.5_Å_of_the_moving_H_xyz": "H 0.00 0.00 0.00; O -0.86 0.78 0.32; O 0.81 -0.92 -0.44; Ga -2.15 -0.45 1.21; In -0.38 2.08 -1.36; Ga -0.26 -2.50 -0.67; O 1.22 0.61 2.24; O -2.08 -1.81 0.04; Zn 2.14 -0.95 1.65; O -1.05 -1.05 2.54; O -1.21 0.58 -2.63; Zn -0.97 2.18 1.75; O 1.57 1.62 -1.93; Ga 2.17 -1.22 -1.73; O 0.22 -3.28 1.00; Ga -0.11 0.22 3.45", "over_the_lowest_site_eV": {"r²SCAN": 1.34, "HSE06": 1.44, "DD-PBE0": 1.48, "HISS": 1.63, "HSE06, relaxed": 1.46}, "share_of_the_network's_resistance_in_r²SCAN": {"100 °C": "18%", "400 °C": "10%"}}, {"step": "the proton moves to another O, with its O–H bond whole at the top", "top": "a saddle", "sites": ["InGa2Zn", "In2Ga2"], "H_moves_Å": 2.36, "film's_change": {"furthest_move": "O by 1.17 Å", "move_over_0.5_Å": "4 O and 1 Zn", "bonds_broken": "1 In–O, 1 Ga–O and 1 Zn–O", "bonds_made": "3 Zn–O"}, "hydrogen": [{"nearest_O_Å": 1.016, "next_O_Å": 1.5, "between_those_O_Å": 2.43, "nearest_O's_metals": "Ga at 1.88 Å (5 O), In at 2.11 Å (6 O)", "Bader_charge_e": 0.61}], "atoms_within_3.5_Å_of_the_moving_H_xyz": "H 0.00 0.00 0.00; O 0.18 -0.73 -0.68; O -0.68 0.46 1.25; In -0.94 -1.85 0.71; Ga 0.73 0.46 -2.02; O -0.75 1.70 -1.75; Zn -2.00 0.12 -1.68; O 1.93 1.52 -0.95; In 1.04 1.12 2.24; O -2.78 -1.10 -0.32; Ga -1.71 2.01 1.61; O 0.89 -2.58 1.74; O 2.70 -0.14 1.98; O 2.27 -0.56 -2.47; O -1.12 -0.63 -3.18", "imaginary_wavenumber_cm⁻¹": 62, "over_the_lowest_site_eV": {"r²SCAN": 1.29, "HSE06": 1.34, "DD-PBE0": 1.36, "HISS": 1.54}, "prefactor_from_r²SCAN's_lowest_site_THz": {"100 °C": 27.0, "200 °C": 21.0, "300 °C": 18.0, "400 °C": 17.0}, "share_of_the_network's_resistance_in_r²SCAN": {"100 °C": "12%", "400 °C": "11%"}, "sets_the_barrier_in": ["r²SCAN"], "notes": ["Here, a run in relaxed HSE06 failed."]}, {"step": "the proton moves to another O", "top": "a saddle", "sites": ["InGa2Zn", "In2GaZn"], "H_moves_Å": 1.7, "film's_change": {"furthest_move": "O by 1.11 Å", "move_over_0.5_Å": "2 O and 1 In", "bonds_broken": "1 In–O and 2 Zn–O", "bonds_made": "1 Ga–O"}, "hydrogen": [{"nearest_O_Å": 1.2, "next_O_Å": 1.27, "between_those_O_Å": 2.39, "nearest_O's_metals": "Ga at 1.99 Å (5 O), In at 2.09 Å (5 O), In at 2.27 Å (6 O)", "Bader_charge_e": 0.61}], "atoms_within_3.5_Å_of_the_moving_H_xyz": "H 0.00 0.00 0.00; O 0.25 -0.54 1.04; O -0.75 0.76 -0.70; In -1.80 0.44 1.11; Ga 0.06 2.47 -0.67; Ga -0.20 -2.45 1.39; O -1.95 -1.94 0.69; In 2.23 -0.54 1.70; O 1.50 1.69 -1.77; O -0.98 2.65 1.24; O -0.03 -0.57 -3.14; O 3.22 -0.62 -0.08; Ga 1.58 0.30 -2.99; Ga -1.79 -0.26 -2.94", "imaginary_wavenumber_cm⁻¹": 1088, "over_the_lowest_site_eV": {"r²SCAN": 1.3, "HSE06": 1.41, "DD-PBE0": 1.45, "HISS": 1.56, "HSE06, relaxed": 1.46}, "prefactor_from_r²SCAN's_lowest_site_THz": {"100 °C": 130.0, "200 °C": 47.0, "300 °C": 26.0, "400 °C": 17.0}, "share_of_the_network's_resistance_in_r²SCAN": {"100 °C": "10%", "400 °C": "3%"}}, {"step": "the proton moves to another O", "top": "a saddle", "sites": ["InZn2", "InGa2Zn"], "H_moves_Å": 1.68, "film's_change": {"furthest_move": "Zn by 0.91 Å", "move_over_0.5_Å": "1 Zn", "bonds_broken": "1 Ga–O and 2 Zn–O", "bonds_made": "1 Zn–O"}, "hydrogen": [{"nearest_O_Å": 1.186, "next_O_Å": 1.3, "between_those_O_Å": 2.48, "nearest_O's_metals": "Ga at 1.85 Å (4 O), In at 2.18 Å (5 O)", "Bader_charge_e": 0.6}], "atoms_within_3.5_Å_of_the_moving_H_xyz": "H 0.00 0.00 0.00; O 0.23 -0.16 1.15; O -0.28 0.09 -1.27; Zn -1.44 -1.48 -0.58; Ga 1.61 1.08 1.03; O -2.34 0.05 0.47; O 0.73 2.41 0.10; Zn -1.86 1.22 -1.27; In -1.49 0.48 2.32; In 1.26 0.83 -2.64; O 3.03 0.42 0.18; O 2.26 -0.90 -2.19; O -0.76 -3.21 -0.01; O 1.91 -2.60 0.73; Zn 2.97 -1.41 -0.47", "imaginary_wavenumber_cm⁻¹": 862, "over_the_lowest_site_eV": {"r²SCAN": 1.28, "HSE06": 1.36, "DD-PBE0": 1.39, "HISS": 1.5, "HSE06, relaxed": 1.4}, "prefactor_from_r²SCAN's_lowest_site_THz": {"100 °C": 730.0, "200 °C": 350.0, "300 °C": 220.0, "400 °C": 160.0}, "share_of_the_network's_resistance_in_r²SCAN": {"100 °C": "0%", "400 °C": "0%"}, "sets_the_barrier_in": ["HSE06", "DD-PBE0", "HSE06, relaxed"]}, {"step": "the proton turns on its O", "top": "a saddle", "sites": ["In2Ga2"], "H_moves_Å": 1.75, "film's_change": {"furthest_move": "O by 0.32 Å"}, "hydrogen": [{"nearest_O_Å": 0.959, "next_O_Å": 2.09, "between_those_O_Å": 2.68, "nearest_O's_metals": "Ga at 1.97 Å (5 O), In at 2.17 Å (5 O)", "Bader_charge_e": 0.56}], "atoms_within_3.5_Å_of_the_moving_H_xyz": "H 0.00 0.00 0.00; O -0.81 -0.16 -0.49; O 1.67 0.67 -1.06; In 2.02 -1.15 -0.11; Ga 0.41 0.84 -2.39; O 0.80 -2.21 1.24; O 2.18 0.28 1.61; In -2.58 0.84 0.25; Ga -1.56 -1.65 -1.54; In 0.65 1.68 2.12; O -1.46 1.93 1.60; O -0.62 -0.65 -3.06; O 1.21 2.91 0.49; Ga 0.35 -1.46 2.83; O -1.74 -2.88 0.07; O 1.67 -2.22 -1.90", "imaginary_wavenumber_cm⁻¹": 436, "over_the_lowest_site_eV": {"r²SCAN": 1.47, "HSE06": 1.47, "DD-PBE0": 1.47, "HISS": 1.45, "HSE06, relaxed": 1.51}, "prefactor_from_r²SCAN's_lowest_site_THz": {"100 °C": 18.0, "200 °C": 19.0, "300 °C": 20.0, "400 °C": 20.0}, "share_of_the_network's_resistance_in_r²SCAN": {"100 °C": "0%", "400 °C": "0%"}, "sets_the_barrier_in": ["HISS"]}], "long-range_barrier_eV": {"r²SCAN": 1.29, "HSE06": 1.36, "DD-PBE0": 1.4, "HISS": 1.45, "HSE06, relaxed": 1.4}, "its_range_across_methods": {"eV": 0.16, "percent_of_their_mean": 12}, "that_barrier_plus_the_lowest_site's_formation_energy_eV": {"r²SCAN": 0.19, "HSE06": 0.39, "DD-PBE0": 0.83, "HISS": 0.76, "HSE06, relaxed": 0.45}, "level_(+1/−1)_between_the_lowest_forms,_with_H⁻_alone_at_−1,_from_the_conduction_edge_eV": {"r²SCAN": 0.88, "HSE06": 0.76, "DD-PBE0": 0.34, "HISS": 0.44, "HSE06, relaxed": 0.74}, "that_level_with_the_lower_of_H⁻_and_a_hydroxyl_beside_two_trapped_electrons_eV": {"r²SCAN": 0.53, "HSE06": 0.33, "DD-PBE0": -0.08, "HISS": 0.05, "HSE06, relaxed": 0.31}, "methods_agree_on_that_one's_sign": false, "diffusivity": {"100 °C": {"log10_of_D_in_cm²/s": {"r²SCAN": -17.7, "HSE06": -18.5, "DD-PBE0": -18.9, "HISS": -20.6, "HSE06, relaxed": -18.9}, "range_in_decades": 2.9, "log10_of_D_at_the_edge": {"r²SCAN": -17.7, "HSE06": -18.5, "DD-PBE0": -21.2, "HISS": -20.6, "HSE06, relaxed": -18.9}, "proton's_over_deuteron's_in_r²SCAN": 2.6}, "200 °C": {"log10_of_D_in_cm²/s": {"r²SCAN": -14.4, "HSE06": -14.9, "DD-PBE0": -15.2, "HISS": -16.5, "HSE06, relaxed": -15.2}, "range_in_decades": 2.1, "log10_of_D_at_the_edge": {"r²SCAN": -14.4, "HSE06": -14.9, "DD-PBE0": -16.9, "HISS": -16.5, "HSE06, relaxed": -15.2}, "proton's_over_deuteron's_in_r²SCAN": 2.0}, "300 °C": {"log10_of_D_in_cm²/s": {"r²SCAN": -12.2, "HSE06": -12.5, "DD-PBE0": -12.7, "HSE06, relaxed": -12.7}, "range_in_decades": 1.6, "log10_of_D_at_the_edge": {"r²SCAN": -12.2, "HSE06": -12.5, "HSE06, relaxed": -12.7}, "proton's_over_deuteron's_in_r²SCAN": 1.8}, "400 °C": {"log10_of_D_in_cm²/s": {"r²SCAN": -10.6, "HSE06": -10.9, "DD-PBE0": -11.0, "HISS": -11.8, "HSE06, relaxed": -11.0}, "range_in_decades": 1.2, "log10_of_D_at_the_edge": {"r²SCAN": -10.6, "HSE06": -10.9, "DD-PBE0": -12.1, "HISS": -11.9, "HSE06, relaxed": -11.0}, "proton's_over_deuteron's_in_r²SCAN": 1.6}}, "Arrhenius_fit_of_D": {"activation_energy_eV": {"r²SCAN": 1.18, "HSE06": 1.27, "DD-PBE0": 1.31, "HISS": 1.45, "HSE06, relaxed": 1.31}, "log10_of_D0_in_cm²/s": {"r²SCAN": -1.8, "HSE06": -1.4, "DD-PBE0": -1.2, "HISS": -1.0, "HSE06, relaxed": -1.2}}, "notes": ["The defect was undone at 71 minima of charge +1, and gains of up to 0.16 eV were added back at 5 of all 329.", "At 1 of these sites and saddles the modes failed, or didn't suit a minimum or a saddle, so the others' stand in.", "At 1 of the converged sites and tops the run in relaxed HSE06 failed or moved away, so the HSE06 single point stands in, plus the others' mean change on relaxing."], "run_times": ["rough r²SCAN relaxations of a search, in our DFT code, 77 runs (174 atoms): 41 to 433 s each on 4 vCPUs (AMD EPYC, Intel Xeon).", "rough r²SCAN searches for saddles, from guesses or nudged elastic bands, with their descents, in our DFT code, 267 runs (175 atoms): 101 to 3,305 s each on 4 vCPUs (AMD EPYC, Intel Xeon).", "rough r²SCAN nudged elastic bands with twice the images, and their saddles and descents, in our DFT code (175 atoms): 2,039 s on 8 vCPUs (Intel Xeon).", "rough r²SCAN searches for saddles, from guesses or nudged elastic bands, with their descents, in our DFT code, 16 runs (175 atoms): 122 to 1,152 s each on 8 vCPUs (AMD EPYC, Intel Xeon).", "r²SCAN relaxation and single point, in our DFT code, 7 runs (175 atoms): 155 to 556 s each on 8 vCPUs (AMD EPYC, Intel Xeon).", "single points in HSE06, DD-PBE0, HISS, with the search for lower states, in our DFT code, 26 runs (175 atoms): 39 to 67 s each on one H100.", "HSE06 relaxation and single point, in our DFT code, 7 runs (175 atoms): 25 to 36 s each on one H100.", "the whole cell's rough r²SCAN force constants, by finite differences, in our DFT code, 26 runs (175 atoms): 142 to 207 s each on one H100.", "r²SCAN saddle search and single point, in our DFT code, 19 runs (175 atoms): 207 to 556 s each on 8 vCPUs (AMD EPYC, Intel Xeon).", "HSE06 saddle search and single point, in our DFT code, 18 runs (175 atoms): 30 to 53 s each on one H100.", "the molecule H₂ in each method, in our DFT code (2 atoms): 59 s on one H200."]}